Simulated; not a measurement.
{"formula": "CaMgSi", "space_group": "Pnma", "property": "point defect", "of": {"defect": "Ca on Mg's site"}, "method": {"name": "DD-RSH-CAM supercell at one k-point, with the atoms held where r²SCAN left them after a search in PBEsol, and corrected for its size", "program": "VASP 6.6.1, with our DFT code for the band gap and the permittivities, and pydefect 0.10.1 for the correction", "known_error": "This sort of defect wasn't checked systematically, but donors' levels deeper than 0.1 eV were 0.4 eV from measured ones on average, and anion vacancies' 0.2 eV."}, "notes": ["Those differ slightly, which adds to the error of any difference between the runs, and can by itself fail a check.", "Charges from +2 to −2 were calculated, in a supercell of 48 atoms whose images lie 11.1 Å apart. There, at one mean-value k-point, away from Γ, VASP relaxed 13 defect structures with PBEsol, and then, with r²SCAN, the best at each charge that the defect held. A relaxation stops, often at its first step in the second functional, once it is predicted to gain under 4 meV more in the first or 8 meV in the second, and that gain is counted. One that runs out of steps may have up to 50 meV left. The size correction (after Kumagai and Oba) uses a static permittivity of 24 to 28 by axis, from our DFT code's perturbation theory with r²SCAN. That functional gives this crystal a direct gap of only 0.18 eV, so the permittivity is a rough one, from a coarse k-mesh that avoids the points of high symmetry.", "An electron that might trap itself beside it wasn't sought. Only the nearest neighbours are listed, so longer bonds may be left out."], "caution": "The crystal's structure or ground state is in some doubt; see the notes after the results.", "values": {"host_band_gap_eV": 0.21, "stable_charges": [0], "transition_levels": []}, "structure": {"cell": {"a": 7.473, "b": 4.426, "c": 8.272}, "sites": [["Ca", "4c", 0.0189, 0.25, 0.1811], ["Mg", "4c", 0.1435, 0.25, 0.5639], ["Si", "4c", 0.271, 0.25, 0.8861]], "relaxed_in": "r²SCAN", "starting_structure": "a measured one from the Crystallography Open Database"}, "ground_state": {"method": "r²SCAN", "program": "our DFT code", "energy_above_hull_meV_per_atom": 0, "magnetic_order": "none"}, "notes_on_the_results": {"notes": ["VASP then ran DD-RSH-CAM on one of the defect's structures and on the perfect cell, with the atoms held. Those are the states that were stable in r²SCAN or might become so, and the hybrid hasn't tested any other charge. The valence-band top is the perfect cell's highest level, moved by r²SCAN's step from its k-point to the true top, and the gap of 0.2 eV is DD-RSH-CAM's by our DFT code. DD-RSH-CAM's share of exact exchange falls from 100% at short range to 6% at long range, which is the inverse of the crystal's electronic permittivity, and is half way between at 0.4 Å.", "The defect is neutral at every Fermi level, with no level found in the gap. No positive state was found to be stable in the gap. No negative state was found to be stable in the gap.", "Counting from the valence-band top, the study from r²SCAN's energies, in HSE06's gap of 0.3 eV, has no level in the gap.", "At a charge of 0, it has 4 Si at 2.84 to 2.91 Å, 2 Mg at 3.33 Å and 3 Ca at 3.34 to 3.41 Å, where Mg had 4 Si at 2.73 to 2.83 Å, 2 Mg at 3.26 Å and 3 Ca at 3.29 Å.", "The remaining notes are on the crystal's structure and ground state.", "Learned potentials relaxed some other structures of this formula and put them higher, and DFT didn't calculate them, so one may still be lower.", "In r²SCAN, a gap as narrow as this crystal's is often half the real one, or less."]}, "run_times": {"this_property": ["Our DFT code, r²SCAN DFPT permittivity and Born charges with their ground state (12 atoms, 144 k-points, further k-points of its own for the field's response): 87 s on 16 vCPUs (AMD EPYC).", "Our DFT code, RPA@r²SCAN dielectric matrix at one q-point with its ground state (12 atoms, 2 k-points, 1,141 empty bands, 150 eV screening cutoff): 32 s on 16 vCPUs (AMD EPYC).", "Our DFT code, DD-RSH-CAM single point (12 atoms, 54 k-points): 81 s on 16 vCPUs (AMD EPYC).", "Our DFT code, DD-RSH-CAM's screened stand-in single point with band energies, 4 runs (12 atoms, 54 k-points): from 86 s (bands at 1 k-point) to 2.1 min (bands at 4 k-points) on 16 vCPUs (AMD EPYC), summing to 6.7 min.", "Our DFT code, r²SCAN single point (12 atoms, 45 k-points): 5 s on 4 vCPUs (AMD EPYC).", "Our DFT code, HSE06 single point with band energies, 3 runs (12 atoms, 54 k-points): from 68 s (bands at 2 k-points) to 87 s (bands at 4 k-points) on 16 vCPUs (AMD EPYC), summing to 3.8 min.", "Our DFT code, r²SCAN single point with band energies (12 atoms, 72 k-points, bands at 4 k-points): 8 s on 4 vCPUs (AMD EPYC).", "Our DFT code, r²SCAN DFPT permittivity and Born charges with their ground state (12 atoms, 45 k-points): 84 s on 16 vCPUs (AMD EPYC).", "Our DFT code, r²SCAN DFPT Γ-point phonons with their ground state (12 atoms, 45 k-points): 5.2 min on 16 vCPUs (AMD EPYC).", "pydefect, finite-size charge corrections, 12 runs: 2 to 3 s each on 4 vCPUs, summing to 25 s.", "Its runs, timed or not, include those on the perfect crystal, and the semilocal search for the defect's structures."]}}